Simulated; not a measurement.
{"formula": "SrPdGa11", "space_group": "C2/m", "property": "orbital make-up of the electronic states", "method": {"name": "r²SCAN, with Löwdin's projections of the states", "program": "our DFT code", "known_error": "In our tests on 61 crystals, our DFT code and VASP agreed within 0.05 eV on a centre and 1 point on a share nine times in ten, but another choice of orbitals often changes a share by 10 to 60% of itself, and typically moves a centre by 0.1 eV, or by 0.3 for an early metal's d and 0.7 for a metal's p."}, "notes": ["Our DFT code projects the states on free atoms' orbitals, made orthogonal by Löwdin's method, and our own script averages over energy, so counts and shares are approximate.", "A shell's centre is the mean energy of the middle 80% of its filled states, over all its element's atoms, and its marks are the means around their 10% and 90% points. Its count includes its share of the bonds, so a formally empty shell has one too.", "Energies are from the Fermi level, and states are counted down to −12 eV, or −17 for Ga 4s and Ga 4p. A shell may have gaps between its marks, so its centre is a mean and needn't be a level. Weight in a distant band can pull a mark far out, and the centre too.", "Densities of states are of both spins, and are converged to about 5%, except beside narrow peaks and in dips. Those at the Fermi level are averaged over about 0.1 eV, so beside a steep edge they take in its tail.", "The rest of the states lies in shells that aren't named, such as most elements' outer s, or in no orbital, as between the atoms. Most metals' empty p shells aren't projected on, so their neighbours' counts and shares take in part of that weight.", "The empty d shell of Sr is projected on for the shares, and not for the counts.", "The d shell of Sr is wide enough to take in part of the neighbours' states, so its weight at the Fermi level can be too high."], "structure": {"cell": {"a": 5.198, "b": 12.309, "c": 8.132, "beta": 110.24}, "sites": [["Sr", "2a", 0, 0, 0], ["Pd", "2c", 0, 0, 0.5], ["Ga", "2d", 0, 0.5, 0.5], ["Ga", "4e", 0.25, 0.25, 0], ["Ga", "8j", 0.1137, 0.3869, 0.2411], ["Ga", "8j", 0.1677, 0.176, 0.3678]], "relaxed_in": "r²SCAN", "starting_structure": "a calculated one from the Alexandria database"}, "values": {"filled_shells": {"Pd 4d": {"electrons_per_atom": 9.2, "centre_eV": -3.95, "lower_mark_eV": -5.8, "upper_mark_eV": -2.2}, "Ga 4s": {"electrons_per_atom": 1.2, "centre_eV": -5.73, "lower_mark_eV": -10.1, "upper_mark_eV": -1.2}, "Ga 4p": {"electrons_per_atom": 2.0, "centre_eV": -4.06, "lower_mark_eV": -9.1, "upper_mark_eV": -0.7}}, "states_at_the_fermi_level_per_eV_per_atom": 0.3, "mean_states_per_eV_per_atom_in_ranges_from_the_fermi_level": {"−1.5 to 0 eV": 0.36, "−0.3 to 0 eV": 0.32, "0 to 0.3 eV": 0.32, "0 to 1.5 eV": 0.34}, "shares_at_the_fermi_level_percent": {"Ga 4p": 62, "Ga 4s": 25, "Sr 4d": 6, "Pd 4d": 4, "the rest": 4}, "states_at_the_fermi_level_per_eV_per_atom_of_its_element": {"Sr 4d": 0.23, "Pd 4d": 0.17, "Ga 4s": 0.087, "Ga 4p": 0.22}}, "ground_state": {"method": "r²SCAN", "program": "our DFT code", "energy_above_hull_meV_per_atom": 132, "magnetic_order": "none"}, "notes_on_the_results": {"notes": ["Within 1.5 eV of the Fermi level the density of states, per eV and atom and averaged over about 0.1 eV, is highest (0.44) at the lower end of that range. Within 1.5 eV of the Fermi level it is lowest (0.30) at +0.05 eV."]}, "run_times": {"this_property": ["Our DFT code, r²SCAN single point with density of states, 2 runs (13 atoms, 320 k-points, 1,764-point k-mesh for the density of states): 1.7 to 2.4 min each on 16 vCPUs (Intel Xeon).", "Of these, the runs added for the analysis of the shells (methods run: r²SCAN) used 38 vCPU-minutes.", "Of these, the runs added for the analysis of the Fermi level (methods run: r²SCAN) used 27 vCPU-minutes.", "A calculation may also rest on runs that weren't added for it."]}}